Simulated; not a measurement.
{"series": "Defects on As's site in AlAs, at a charge of 0, as scatterers of heat", "what_changes": "the guest", "about": "These values are gathered from the members' own records, and the series may have further members that aren't given here. A pair of members is compared in the methods that have both. The methods disagree on it if two put it in opposite orders, each by more than any stated margin, and it's otherwise too close to tell if one is within that margin. Signs are counted likewise. A percentage is null where the mean size is within the margin. Agreement between methods doesn't show that they're right.", "quantities": [{"quantity": "the thermal resistivity that 1e20 defects per cm³ add at 300 K, in m K/kW", "methods_and_checks": ["Each value is from VASP's force constants in that method, our T-matrix for one defect, and phono3py's Boltzmann equation, with our own sum over the three lowest branches. HSE06 and PBEsol take part of their force constants from r²SCAN, so the three aren't independent. Scattering by free carriers is left out, and for dopants that give them the measured added resistivity is typically four times r²SCAN's. For other impurities r²SCAN's is typically off by a factor of 1.6, either way. Both missed our pass mark of 1.5. Defects nearly always lower the conductivity, so the tally of signs says little here."], "members": [{"member": "H", "note": "In r²SCAN the guest has moved 1.4 Å off the site of the As that it replaces, so it isn't a plain substitution, and is more like an interstitial beside a vacancy.", "r²SCAN": 27.0, "HSE06": 26.2, "PBEsol": 31.8}, {"member": "B", "note": "It's rough in r²SCAN and PBEsol, for a reason that its own record gives.", "r²SCAN": 40.0, "PBEsol": 25.0}, {"member": "N", "r²SCAN": 11.0, "HSE06": 10.9, "PBEsol": 11.4}, {"member": "F", "note": "In r²SCAN the guest has moved 1.3 Å off the site of the As that it replaces, so it isn't a plain substitution, and is more like an interstitial beside a vacancy.", "r²SCAN": 23.2, "HSE06": 23.2, "PBEsol": 27.5}, {"member": "P", "r²SCAN": 5.59, "HSE06": 5.52, "PBEsol": 5.43}, {"member": "Sb", "r²SCAN": 9.67, "HSE06": 9.28, "PBEsol": 9.4}], "agreement": {"all methods": {"on_each_member's_sign": {"agree": 6, "disagree": 0}, "on_each_pair's_order": {"agree": 13, "disagree": 2}}, "PBEsol against r²SCAN": {"on_each_member's_sign": {"agree": 6, "disagree": 0}, "on_each_pair's_order": {"agree": 13, "disagree": 2}, "mean_difference": -0.988, "mean_absolute_difference_as_percent_of_the_mean_size": 21.4, "mean_absolute_difference_in_changes_between_members_as_percent_of_their_mean_size": 47.9}, "HSE06 against r²SCAN": {"on_each_member's_sign": {"agree": 5, "disagree": 0}, "on_each_pair's_order": {"agree": 10, "disagree": 0}, "mean_difference": -0.272, "mean_absolute_difference_as_percent_of_the_mean_size": 1.8, "mean_absolute_difference_in_changes_between_members_as_percent_of_their_mean_size": 3.4}}}, {"quantity": "the fall in the conductivity, as a mean over directions, at 300 K with 1e20 defects per cm³, in per cent", "methods_and_checks": ["Each value is from VASP's force constants in that method, our T-matrix for one defect, and phono3py's Boltzmann equation, with our own sum over the three lowest branches. HSE06 and PBEsol take part of their force constants from r²SCAN, so the three aren't independent. Scattering by free carriers is left out, and for dopants that give them the measured added resistivity is typically four times r²SCAN's. For other impurities r²SCAN's is typically off by a factor of 1.6, either way. Both missed our pass mark of 1.5. Defects nearly always lower the conductivity, so the tally of signs says little here."], "members": [{"member": "H", "note": "In r²SCAN the guest has moved 1.4 Å off the site of the As that it replaces, so it isn't a plain substitution, and is more like an interstitial beside a vacancy.", "r²SCAN": 73.0, "HSE06": 72.3, "PBEsol": 69.2}, {"member": "B", "note": "It's rough in r²SCAN and PBEsol, for a reason that its own record gives.", "r²SCAN": 80.0, "PBEsol": 63.8}, {"member": "N", "r²SCAN": 52.3, "HSE06": 52.0, "PBEsol": 44.5}, {"member": "F", "note": "In r²SCAN the guest has moved 1.3 Å off the site of the As that it replaces, so it isn't a plain substitution, and is more like an interstitial beside a vacancy.", "r²SCAN": 69.9, "HSE06": 69.8, "PBEsol": 66.0}, {"member": "P", "r²SCAN": 35.8, "HSE06": 35.4, "PBEsol": 27.7}, {"member": "Sb", "r²SCAN": 49.1, "HSE06": 48.0, "PBEsol": 39.9}], "agreement": {"margin": 1.0, "all methods": {"on_each_member's_sign": {"agree": 6, "disagree": 0}, "on_each_pair's_order": {"agree": 13, "disagree": 2}}, "PBEsol against r²SCAN": {"on_each_member's_sign": {"agree": 6, "disagree": 0}, "on_each_pair's_order": {"agree": 13, "disagree": 2}, "mean_difference": -8.17, "mean_absolute_difference_as_percent_of_the_mean_size": 13.6, "mean_absolute_difference_in_changes_between_members_as_percent_of_their_mean_size": 25.2}, "HSE06 against r²SCAN": {"on_each_member's_sign": {"agree": 5, "disagree": 0}, "on_each_pair's_order": {"agree": 10, "disagree": 0}, "mean_difference": -0.52, "mean_absolute_difference_as_percent_of_the_mean_size": 0.9, "mean_absolute_difference_in_changes_between_members_as_percent_of_their_mean_size": 2.5}}}, {"quantity": "the guest's mean stiffness against being moved alone, as a change in per cent from that of the atom that it replaces", "methods_and_checks": ["Each value is from VASP's force constants in that method, our T-matrix for one defect, and phono3py's Boltzmann equation, with our own sum over the three lowest branches. HSE06 and PBEsol take part of their force constants from r²SCAN, so the three aren't independent. Scattering by free carriers is left out, and for dopants that give them the measured added resistivity is typically four times r²SCAN's. For other impurities r²SCAN's is typically off by a factor of 1.6, either way. Both missed our pass mark of 1.5."], "members": [{"member": "H", "note": "In r²SCAN the guest has moved 1.4 Å off the site of the As that it replaces, so it isn't a plain substitution, and is more like an interstitial beside a vacancy.", "r²SCAN": -75.0, "HSE06": -76.0, "PBEsol": -75.0}, {"member": "B", "note": "It's rough in r²SCAN and PBEsol, for a reason that its own record gives.", "r²SCAN": -25.0, "PBEsol": 1.0}, {"member": "N", "r²SCAN": 2.0, "HSE06": 3.0, "PBEsol": 5.0}, {"member": "F", "note": "In r²SCAN the guest has moved 1.3 Å off the site of the As that it replaces, so it isn't a plain substitution, and is more like an interstitial beside a vacancy.", "r²SCAN": -53.0, "HSE06": -57.0, "PBEsol": -57.0}, {"member": "P", "r²SCAN": 3.0, "HSE06": 3.0, "PBEsol": 4.0}, {"member": "Sb", "r²SCAN": 1.0, "HSE06": 1.0, "PBEsol": 0.0}], "agreement": {"margin": 2.0, "all methods": {"on_each_member's_sign": {"agree": 3, "disagree": 0, "too_close_to_tell": 3}, "on_each_pair's_order": {"agree": 11, "disagree": 0, "too_close_to_tell": 4}}, "PBEsol against r²SCAN": {"on_each_member's_sign": {"agree": 3, "disagree": 0, "too_close_to_tell": 3}, "on_each_pair's_order": {"agree": 11, "disagree": 0, "too_close_to_tell": 4}, "mean_difference": 4.17, "mean_absolute_difference_as_percent_of_the_mean_size": 22.0, "mean_absolute_difference_in_changes_between_members_as_percent_of_their_mean_size": 28.1}, "HSE06 against r²SCAN": {"on_each_member's_sign": {"agree": 3, "disagree": 0, "too_close_to_tell": 2}, "on_each_pair's_order": {"agree": 7, "disagree": 0, "too_close_to_tell": 3}, "mean_difference": -0.8, "mean_absolute_difference_as_percent_of_the_mean_size": 4.5, "mean_absolute_difference_in_changes_between_members_as_percent_of_their_mean_size": 5.2}}}]}